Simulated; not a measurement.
{"property": "hyperfine couplings of a paramagnetic defect, as ESR and ENDOR would see them", "host": "Hf₀.₅Zr₀.₅O₂ in hafnia's polar orthorhombic form, with Hf and Zr in alternate (001) planes", "formula": "HfZrO4", "defect": "La on a site of Hf next to a vacancy of O", "symbol": "La_Hf–v_O", "charge": 0, "spin_S": "1/2", "lies_on": "site 2 of O's 4 kinds (2 Hf and 1 Zr at a mean 2.11 Å in the crystal)", "method": "Every coupling is calculated by DFT, and not measured, in the plane-wave PAW program VASP 6.6.1 (a patched build), with the tensors as in Szász, Hornos, Marsman and Gali (Phys. Rev. B 88, 075202). Each is under its method's name: the screened hybrid HSE06; DD-PBE0, an unscreened hybrid with a share of 1/ε∞ = 0.205 of exact exchange (with ε∞ from r²SCAN in our DFT code); the meta-GGA r²SCAN; or the GGA PBEsol. With less exact exchange a trapped carrier tends to spread further. The cell has 144 sites, on r²SCAN's lattice from our DFT code, with the Γ point alone, a cutoff of 400 eV and the PAW files Hf_sv, La_GW, O and Zr_sv_GW. The starting structure and the spin came from an earlier search over sites, shapes and spins, in r²SCAN and HSE06 in our DFT code. HSE06 relaxed it at that spin, aiming at forces under 0.05 eV/Å. Each method was then made self-consistent at that one structure and spin, from HSE06's orbitals. The contact term includes VASP's perturbative term for the core's polarisation at O, which VASP finds with a GGA's potential in every method. It leaves out the frozen core's polarisation at Hf, La and Zr. No quadrupole coupling is given for La and Hf, as the field gradient there depends too much on the PAW file or on spin–orbit coupling. The calculation is scalar-relativistic, with no spin–orbit coupling, and so has no g shift and no orbital term. It has no vibrations either. Nuclear spins, moments and abundances are from EasySpin's table, after Stone (IAEA INDC(NDS)-0658 and 0650).", "lab_check": "For nuclei other than transition-metal guests' own, the method passed its check against 73 measured couplings of 45 centres: HSE06's median error in a coupling's size was 7%, with 65 within 30%. DD-PBE0's was 7%, r²SCAN's 10% and PBEsol's 19%. HSE06's median error in 16 measured quadrupole couplings' sizes was 8%, and 58 of 71 centres had the point group of their source's model. Signs weren't checked, and many of the measured values were read from abstracts or from others' tables. Another 8 measured centres have no finished calculation.", "known_error": "In tests in HSE06 on a few centres, the largest coupling of the atom with the most spin changed by up to 7% in a cell twice as large (5 centres, in SiC, AlN, Si₃N₄ and HfO₂), by up to 3% with a higher cutoff and finer grids (9 centres), and by under 1% when relaxed further (10). In the first two of those tests, weaker couplings changed by up to 11% and 6%. All of those were at the Γ point. For five more centres in smaller cells of InGaZnO₄, In₂O₃ and ZnO, three of them at a mean-value point, the higher cutoff and finer grids changed none by over 4%. In narrower gaps the spin reaches further, and the errors are larger: for Se⁺ in Si, in PBEsol, 512 sites on a mesh changed the nearest Si's coupling by about 20%, and a weaker one by over a factor of two. Each PAW file was tested on a few small radicals or free ions, against all-electron X2C in PySCF in the same functional, with the coupling's operator by our own code. Each isotope below has VASP's error in a for the worst test with s-like spin, and for the worst with pure p or d spin, whose a comes from polarisation alone, where there was such a test. Those errors are percentages of the all-electron HSE06 value, and a positive one lies on the side away from zero. With p or d spin, much of r²SCAN's and PBEsol's difference from HSE06 in a is this error in the core's treatment, so b and the atoms' spins compare the functionals more fairly. The field gradients weren't tested in that way. Quadrupole couplings of B, Zn, Ga, Ge and In may be somewhat off. Searching 61 defects again, with three times the random moves, found a lower state at 7 of their 183 stable charges (4%).", "definitions": "Couplings are for H = S·A·I, with the state's whole spin S, and include the sign of the isotope's magnetic moment. The isotropic part a is the contact term. The axial part b is half of the dipolar principal value of largest size, so an axial tensor has a + 2b along its axis and a − b across it. At g = 2, 28.0 MHz splits a line by 1 mT. Vzz is the electric field gradient's principal value of largest size, and η is |Vxx − Vyy|/|Vzz|. In the methods other than HSE06, b and Vzz are from the principal values whose axes lie nearest to HSE06's. An atom's spin is the net spin, in electrons, of all the space that is nearer to it than to any other atom, so a vacancy's is shared among its neighbours. The parts by angular momentum are those within its PAW sphere, which misses much of a diffuse orbital and can take in some of a neighbour's. Places are in Å from the defect's middle. They and the axes are in the Cartesian frame of the primitive cell below. A small v is a vacancy.", "notes": ["A small a of Zr is rough, and wasn't used in finding the point group. The couplings were calculated with VASP's fine grid doubled. "], "structure_in_HSE06": {"in_words": "One La lies on a 7-fold site of Hf, with 7 O at 2.30 to 2.82 Å. A 3-fold site of O is empty, 1.82 Å from the La.", "atoms_as_element_x_y_z_spin": ["La 0.37 -0.75 0.36 0.19", "Hf -2.22 1.85 0.38 0.14", "Zr 0.20 1.83 -2.28 0.31", "O -0.97 -2.05 1.71 0.00", "O 2.34 0.19 -0.47 0.01", "O 1.12 0.14 2.41 0.00", "O -1.18 -2.04 -0.98 0.01", "O -1.09 3.02 -0.92 0.08", "O 1.65 -2.37 -0.96 0.00", "O 1.80 -2.31 1.68 0.01", "O -1.45 0.67 1.97 0.03", "O -2.89 0.10 -0.38 0.04", "O -1.57 0.78 -2.91 0.04", "O 1.53 2.77 -0.92 0.03", "O 1.02 0.06 -2.88 0.02"]}, "spin_on_all_atoms_by_element": {"HSE06": {"Hf": 0.15, "La": 0.19, "O": 0.32, "Zr": 0.34}, "DD-PBE0": {"Hf": 0.15, "La": 0.19, "O": 0.32, "Zr": 0.34}, "r²SCAN": {"Hf": 0.15, "La": 0.19, "O": 0.31, "Zr": 0.34}, "PBEsol": {"Hf": 0.16, "La": 0.19, "O": 0.32, "Zr": 0.34}}, "isotopes": {"¹³⁹La": {"I": "7/2", "γ/2π_MHz/T": 6.061, "Q_barn": 0.2, "natural_abundance_percent": 99.91, "tests_on_radicals": {"with pure d spin": "none", "with s-like spin": {"all_electron_a_in_HSE06_MHz": 2920, "VASP's_error_percent": {"HSE06": -8, "r²SCAN": -11, "PBEsol": -17}}, "VASP's_error_in_b_in_HSE06_percent": -2}}, "⁹¹Zr": {"I": "5/2", "γ/2π_MHz/T": -3.975, "Q_barn": -0.176, "natural_abundance_percent": 11.22, "tests_on_radicals": {"with pure d spin": {"all_electron_a_in_HSE06_MHz": 241, "VASP's_error_percent": {"HSE06": 16, "r²SCAN": 58}}, "with s-like spin": {"all_electron_a_in_HSE06_MHz": -255, "VASP's_error_percent": {"HSE06": -12, "r²SCAN": -9, "PBEsol": -10}}, "VASP's_error_in_b_in_HSE06_percent": 0}}, "¹⁷⁷Hf": {"I": "7/2", "γ/2π_MHz/T": 1.728, "Q_barn": 3.37, "natural_abundance_percent": 18.6, "tests_on_radicals": {"with pure d spin": "none", "with s-like spin": {"all_electron_a_in_HSE06_MHz": 511, "VASP's_error_percent": {"HSE06": 10, "r²SCAN": 10, "PBEsol": 12}}, "VASP's_error_in_b_in_HSE06_percent": -7}}, "¹⁷O": {"I": "5/2", "γ/2π_MHz/T": -5.774, "Q_barn": -0.0256, "natural_abundance_percent": 0.038, "tests_on_radicals": {"with s-like spin": {"all_electron_a_in_HSE06_MHz": -275, "VASP's_error_percent": {"HSE06": 3, "r²SCAN": 15, "PBEsol": 6}}, "with pure p spin": {"all_electron_a_in_HSE06_MHz": -58.8, "VASP's_error_percent": {"HSE06": 5, "r²SCAN": 69, "PBEsol": 19}}, "VASP's_error_in_b_in_HSE06_percent": 2}}}, "about_the_shells": "No symmetry was imposed on the runs. The approximate point group has those of the crystal's operations that keep the nearby atoms within 0.07 Å (0.2 Å in a flexible network, if its bonds match), and the main spins and their couplings within 15%, in HSE06 or on a mesh if one was run. Spins and tensors are averaged over it, since the supercell and its k-point often have less symmetry than the defect. Where they split like nuclei by more than that, the group found is too low. A shell is the nuclei of one element that lie about as far from the defect's middle and whose principal values match within about 5% of the largest, by symmetry or by chance. Its values are their mean, and its place, neighbours and axis are those of one of them. Only the defect's own atoms, those with the most spin and the most strongly coupled are given, and none that lies nearly as close to the defect's image in the next cell. The values are for one frozen structure, whose spin can be gathered on fewer atoms than ESR finds. A real centre that hops or tunnels between like distortions shows their average, and one on another of the host's sites may differ.", "approximate_point_group": "C1", "shells": [{"nucleus": "¹³⁹La", "count": 1, "role": "the defect's own", "place_Å": "0.37 -0.75 0.36", "from_the_nearest_atom_with_the_most_spin_Å": 3.7, "neighbours": "7 O at 2.30 to 2.82 Å", "spin_on_each_atom": {"HSE06": 0.193, "DD-PBE0": 0.193, "r²SCAN": 0.195, "PBEsol": 0.187}, "spin_in_its_sphere_in_HSE06": {"s": 0.007, "p": 0.018, "d": 0.04, "f": 0.008}, "isotropic_a_MHz": {"HSE06": 368, "DD-PBE0": 364, "r²SCAN": 382, "PBEsol": 348}, "axial_b_MHz": {"HSE06": 42.1, "DD-PBE0": 42.4, "r²SCAN": 41.9, "PBEsol": 40.8}, "principal_values_in_HSE06_MHz": [452, 327, 324], "axis_of_b_in_HSE06": "-0.32 0.81 -0.48"}, {"nucleus": "⁹¹Zr", "count": 1, "role": "the one with the most spin in HSE06", "place_Å": "0.20 1.83 -2.28", "neighbours": "6 O at 2.04 to 2.23 Å", "spin_on_each_atom": {"HSE06": 0.307, "DD-PBE0": 0.304, "r²SCAN": 0.305, "PBEsol": 0.285}, "spin_in_its_sphere_in_HSE06": {"s": 0.029, "p": 0.007, "d": 0.126, "f": 0.001}, "isotropic_a_MHz": {"HSE06": -97.5, "DD-PBE0": -90.5, "r²SCAN": -93.1, "PBEsol": -92.2}, "axial_b_MHz": {"HSE06": -14.8, "DD-PBE0": -14.9, "r²SCAN": -14.0, "PBEsol": -14.5}, "principal_values_in_HSE06_MHz": [-127, -85.1, -80.2], "axis_of_b_in_HSE06": "-0.13 -0.65 0.75", "quadrupole_coupling_eQVzz/h_MHz": {"HSE06": -50.9, "DD-PBE0": -50.9, "r²SCAN": -51.2, "PBEsol": -50.5}, "η_in_HSE06": 0.18}, {"nucleus": "¹⁷⁷Hf", "count": 1, "place_Å": "-2.22 1.85 0.38", "from_the_nearest_atom_with_the_most_spin_Å": 3.6, "neighbours": "6 O at 2.03 to 2.22 Å", "spin_on_each_atom": {"HSE06": 0.144, "DD-PBE0": 0.143, "r²SCAN": 0.143, "PBEsol": 0.142}, "spin_in_its_sphere_in_HSE06": {"s": 0.002, "p": 0.005, "d": 0.055}, "isotropic_a_MHz": {"HSE06": 53.8, "DD-PBE0": 54.2, "r²SCAN": 53.7, "PBEsol": 58.3}, "axial_b_MHz": {"HSE06": 8.19, "DD-PBE0": 8.32, "r²SCAN": 7.99, "PBEsol": 8.46}, "principal_values_in_HSE06_MHz": [70.2, 46.9, 44.4], "axis_of_b_in_HSE06": "0.76 -0.53 -0.37"}, {"nucleus": "¹⁷O", "count": 1, "place_Å": "-1.09 3.02 -0.92", "from_the_nearest_atom_with_the_most_spin_Å": 2.23, "neighbours": "2 Hf at 2.08 to 2.33 Å and 2 Zr at 2.17 to 2.23 Å", "spin_on_each_atom": {"HSE06": 0.079, "DD-PBE0": 0.078, "r²SCAN": 0.077, "PBEsol": 0.073}, "spin_in_its_sphere_in_HSE06": {"s": 0.002, "p": 0.018}, "isotropic_a_MHz": {"HSE06": -14.2, "DD-PBE0": -13.9, "r²SCAN": -17.2, "PBEsol": -11.2}, "core's_part_of_a_in_HSE06_MHz": 3.09, "axial_b_MHz": {"HSE06": -4.84, "DD-PBE0": -4.85, "r²SCAN": -5.16, "PBEsol": -4.4}, "principal_values_in_HSE06_MHz": [-23.9, -9.44, -9.23], "axis_of_b_in_HSE06": "-0.46 0.80 -0.39", "quadrupole_coupling_eQVzz/h_MHz": {"HSE06": -0.93, "DD-PBE0": -0.94, "r²SCAN": -1.01, "PBEsol": -0.93}, "η_in_HSE06": 0.99}, {"nucleus": "⁹¹Zr", "count": 1, "place_Å": "-2.46 4.14 -2.18", "from_the_nearest_atom_with_the_most_spin_Å": 3.53, "neighbours": "7 O at 2.04 to 2.27 Å", "spin_on_each_atom": {"HSE06": 0.007, "DD-PBE0": 0.007, "r²SCAN": 0.008, "PBEsol": 0.01}, "spin_in_its_sphere_in_HSE06": {"s": 0.002, "d": 0.004}, "isotropic_a_MHz": {"HSE06": -14.3, "DD-PBE0": -14.4, "r²SCAN": -12.9, "PBEsol": -15.8}, "axial_b_MHz": {"HSE06": -0.67, "DD-PBE0": -0.68, "r²SCAN": -0.67, "PBEsol": -0.68}, "principal_values_in_HSE06_MHz": [-15.6, -14.1, -13.1], "axis_of_b_in_HSE06": "0.84 -0.44 0.32", "quadrupole_coupling_eQVzz/h_MHz": {"HSE06": 21.5, "DD-PBE0": 21.4, "r²SCAN": 21.3, "PBEsol": 21.3}, "η_in_HSE06": 0.51}, {"nucleus": "¹⁷O", "count": 1, "place_Å": "1.78 2.76 -3.49", "from_the_nearest_atom_with_the_most_spin_Å": 2.2, "neighbours": "2 Hf at 2.12 to 2.24 Å and 2 Zr at 2.15 to 2.20 Å", "spin_on_each_atom": {"HSE06": 0.011, "DD-PBE0": 0.011, "r²SCAN": 0.011, "PBEsol": 0.011}, "spin_in_its_sphere_in_HSE06": {"s": 0.001, "p": 0.005}, "isotropic_a_MHz": {"HSE06": -10.4, "DD-PBE0": -10.4, "r²SCAN": -11.2, "PBEsol": -10.2}, "core's_part_of_a_in_HSE06_MHz": 0.8, "axial_b_MHz": {"HSE06": -1.42, "DD-PBE0": -1.44, "r²SCAN": -1.53, "PBEsol": -1.46}, "principal_values_in_HSE06_MHz": [-13.2, -9.0, -8.91], "axis_of_b_in_HSE06": "0.95 0.28 -0.14", "quadrupole_coupling_eQVzz/h_MHz": {"HSE06": -1.23, "DD-PBE0": -1.24, "r²SCAN": -1.26, "PBEsol": -1.22}, "η_in_HSE06": 0.28}, {"nucleus": "¹⁷O", "count": 1, "place_Å": "-2.89 0.10 -0.38", "from_the_nearest_atom_with_the_most_spin_Å": 4.02, "neighbours": "2 Hf at 2.03 to 2.24 Å and 1 Zr at 2.15 Å", "spin_on_each_atom": {"HSE06": 0.035, "DD-PBE0": 0.035, "r²SCAN": 0.034, "PBEsol": 0.033}, "spin_in_its_sphere_in_HSE06": {"s": 0.001, "p": 0.008}, "isotropic_a_MHz": {"HSE06": -7.56, "DD-PBE0": -7.4, "r²SCAN": -8.65, "PBEsol": -5.9}, "core's_part_of_a_in_HSE06_MHz": 1.28, "axial_b_MHz": {"HSE06": -1.99, "DD-PBE0": -1.99, "r²SCAN": -2.26, "PBEsol": -1.65}, "principal_values_in_HSE06_MHz": [-11.5, -5.66, -5.48], "axis_of_b_in_HSE06": "0.95 -0.06 -0.30", "quadrupole_coupling_eQVzz/h_MHz": {"HSE06": 1.66, "DD-PBE0": 1.62, "r²SCAN": 1.53, "PBEsol": 1.45}, "η_in_HSE06": 0.54}, {"nucleus": "¹⁷O", "count": 1, "place_Å": "1.80 -2.31 1.68", "from_the_nearest_atom_with_the_most_spin_Å": 5.95, "neighbours": "1 Hf at 2.10 Å, 2 Zr at 2.13 to 2.26 Å and 1 La at 2.49 Å", "spin_on_each_atom": {"HSE06": 0.009, "DD-PBE0": 0.009, "r²SCAN": 0.009, "PBEsol": 0.009}, "spin_in_its_sphere_in_HSE06": {"s": 0.001, "p": 0.005}, "isotropic_a_MHz": {"HSE06": -8.35, "DD-PBE0": -8.3, "r²SCAN": -8.73, "PBEsol": -8.19}, "core's_part_of_a_in_HSE06_MHz": 0.78, "axial_b_MHz": {"HSE06": -1.17, "DD-PBE0": -1.16, "r²SCAN": -1.17, "PBEsol": -1.04}, "principal_values_in_HSE06_MHz": [-10.7, -7.19, -7.18], "axis_of_b_in_HSE06": "0.66 -0.54 0.53", "quadrupole_coupling_eQVzz/h_MHz": {"HSE06": -1.4, "DD-PBE0": -1.38, "r²SCAN": -1.37, "PBEsol": -1.26}, "η_in_HSE06": 0.97}], "agreement_between_methods": {"about": "Each is against HSE06. The overlap is 1 − Σ|s − s′|/Σ(|s| + |s′|) over all atoms, and is 1 where their spins are the same. The counts and the mean are over the shells above that have a principal value of 5 MHz or more in HSE06, and the mean is of the changes' sizes, in the principal value whose axis lies nearest to that of HSE06's largest. DD-PBE0 has nearly HSE06's share of exact exchange in this host, so their agreement is little test.", "DD-PBE0": {"overlap_of_the_atoms'_spins": 1.0, "shells_with_the_same_sign_of_a": "8 of 8", "same_strongest_shell": true, "mean_change_in_the_largest_principal_value_percent": 1}, "r²SCAN": {"overlap_of_the_atoms'_spins": 0.99, "shells_with_the_same_sign_of_a": "8 of 8", "same_strongest_shell": true, "mean_change_in_the_largest_principal_value_percent": 7}, "PBEsol": {"overlap_of_the_atoms'_spins": 0.96, "shells_with_the_same_sign_of_a": "8 of 8", "same_strongest_shell": true, "mean_change_in_the_largest_principal_value_percent": 8}}, "host_crystal": {"space_group": "Pc", "primitive_cell_Å": ["0.0000 5.0511 0.0000", "-0.0077 0.0000 5.0781", "5.2654 0.0000 -0.0080"], "supercell_matrix": [[-2, 1, -1], [1, -2, -1], [-1, -2, 1]], "nearest_image_Å": 12.5}, "run_times": ["a rough start in PBEsol or PBEsol+U, an HSE06 relaxation, and the couplings in HSE06 and then in the three other methods, in VASP (143 atoms): 9,731 s on 16 vCPUs (Intel Xeon)."]}